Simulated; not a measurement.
{"material": "amorphous SiO₂/largely crystalline HfO₂ with an oxide layer of 75% Ac and 25% Ce", "family": "dipole layers between amorphous silica and largely crystalline hafnia", "design": {"dopant": "Ac", "codopant": "Ce", "share": 25}, "added_cations_1e14_per_cm2": {"Ac": 5.44, "Ce": 1.81}, "method": "Learned potentials made this structure. NEP89 quenched the two films, and PET-MAD relaxed them, and then, with every mass set to 25 u, melted the middle of the stack at 5000 K, held it at 3200 K for 4.5 ps, cooled it to 1400 K in 9 ps and then to 100 K, and relaxed it. r²SCAN at 500 eV (PAW, Γ point, dipole correction) then relaxed it for up to 12 steps, towards 0.12 eV/Å. Atoms tagged 0 stayed where the potentials put them, and those tagged 2 moved as one body. The undoped stacks' and crystalline oxides' values were calculated beforehand in the DFT code, with the same PAW files. A threshold shift is the vacuum step of a blank, which is the same stack with a layer of HfO₂, less this stack's.", "check_against_measurements": "This method missed its check: for six elements, differences between mean shifts were 0.32 V off, where 0.25 was allowed and predicting no change gives 0.44. That supports a large change's direction, and not its size. The other quantities are unchecked. No measured shift was compared for Ac. No measured shift was compared for Ce.", "limits": "There is no silicon channel, gate metal or fixed charge, and the layer was put at the interface by hand. The potentials have no explicit long-range electrostatics. PET-MAD's energies favour large dipoles more than r²SCAN's do, so it probably exaggerates differences between layers. The slab's free faces can set its gap. The melt's height is fixed by an assumed volume for each oxide, which the added thickness mostly repeats.", "note": "This is one small glass. Its step scatters from glass to glass by 0.6 to 1.2 V, depending on the layer, so only the mean of many is a prediction. A state's shares are as the DFT code divides it among the atoms, and another division would give other shares.", "zero_of_the_shifts": "The blank only adds HfO₂ to HfO₂, which should shift nothing, yet its vacuum step lies 0.26 ± 0.05 V from that of the stack with no layer, for an unknown cause. So the zero of these shifts is unsure by about that much, and those from the blank were mostly more negative than the measured ones.", "threshold_shift_of_all_cells_V": {"mean": -0.518, "standard_error": 0.067, "cells": 126, "mean_from_the_stack_with_no_layer": -0.249}, "r2SCAN": {"vacuum_step_hafnia_less_silica_eV": -0.624, "slab_gap_eV": 1.648, "highest_filled_state_shares": {"O": 0.95, "Si": 0.0, "Hf": 0.04, "Ac": 0.0, "Ce": 0.0}, "lowest_empty_state_shares": {"O": 0.05, "Si": 0.0, "Hf": 0.0, "Ac": 0.0, "Ce": 0.95}, "threshold_shift_V": -0.666, "largest_force_left_eV_per_angstrom": 0.234, "dopants": {"Ac": {"effective_coordination_number": 5.32, "oxygen_bond_angstrom": 2.495, "share_of_its_oxygens_on_Si": 0.52, "share_of_its_oxygens_on_Hf": 0.44}, "Ce": {"effective_coordination_number": 5.66, "oxygen_bond_angstrom": 2.298, "share_of_its_oxygens_on_Si": 0.23, "share_of_its_oxygens_on_Hf": 0.69}}, "Si_O_Si_bridges": 42, "oxygens_on_one_Si": 12, "O_O_bonds": 0}, "structure_from_the_learned_potentials": {"cell_angstrom": [10.5, 10.5, 30.0], "elements": "O O O Si O Si Si Si Si O O O Si O O Si O O Si O Si O O Si O Si O Si O Si O O O O O Si O O Si O Si O O O O O O Si O O O O O O O Si O Si Si Si Si O Si O O O O O Si O O O O Hf O Hf Hf O O O O O O O O O Hf Hf O O O Hf O Hf O O O O Hf O Hf O O O Hf O Hf Hf O O O O Hf Hf Hf O Hf Hf O Hf O O O Hf Hf Hf O O O Hf O Hf O O O O O O O O Hf O O O O O Ac O Ac Ac Ac O O Ce O Ce O O Ac O O O O Ac O", "tags": "101001111001011111000011000010001111110101010010000100011110101101010100221221221222211121211122222122112111212212211112111122121221112121111222111111111111111111111", "positions_angstrom": [[2.756, 5.255, 10.371], [8.64, 5.703, 7.664], [2.429, 9.796, 9.214], [5.654, 4.928, 6.854], [6.681, 10.021, 8.964], [6.112, 0.969, 9.234], [0.545, 3.125, 15.158], [2.814, 6.392, 11.605], [1.519, 4.81, 9.376], [6.353, 4.644, 8.3], [8.553, 8.902, 7.546], [9.86, 2.129, 14.457], [1.719, 0.686, 8.645], [1.956, 8.962, 16.626], [8.073, 4.172, 14.806], [1.646, 8.691, 15.048], [5.873, 6.102, 10.613], [7.929, 0.822, 12.358], [2.967, 1.622, 6.076], [2.766, 3.223, 5.765], [8.082, 9.222, 9.043], [2.188, 3.916, 8.134], [7.568, 7.823, 9.685], [8.43, 1.02, 10.858], [8.873, 7.211, 5.517], [7.969, 4.474, 8.511], [9.904, 9.843, 5.505], [2.728, 4.519, 6.718], [9.669, 2.083, 10.957], [0.227, 0.651, 6.046], [0.451, 7.987, 6.886], [4.494, 1.259, 5.582], [5.973, 8.5, 11.714], [8.982, 10.162, 10.062], [8.439, 4.417, 10.016], [3.224, 8.404, 9.356], [1.616, 1.573, 9.957], [9.563, 1.22, 20.652], [8.563, 2.838, 6.123], [9.069, 4.135, 12.415], [8.208, 5.837, 6.093], [7.332, 1.788, 9.93], [2.876, 1.287, 7.67], [6.947, 5.765, 13.014], [8.455, 3.114, 7.737], [5.592, 3.574, 5.989], [0.066, 3.643, 16.593], [9.53, 8.482, 6.332], [0.432, 0.506, 7.661], [6.58, 5.996, 6.046], [1.726, 0.815, 5.384], [1.441, 6.226, 12.439], [4.114, 5.325, 6.98], [0.811, 6.047, 8.672], [7.326, 1.817, 5.708], [6.064, 7.701, 10.348], [4.947, 0.844, 10.321], [8.355, 5.116, 13.534], [0.691, 5.981, 13.87], [1.43, 6.865, 7.42], [5.636, 5.399, 12.066], [1.761, 5.754, 6.269], [9.538, 3.7, 10.945], [0.508, 4.133, 10.416], [8.563, 4.352, 5.437], [4.145, 6.108, 12.488], [5.712, 1.647, 7.821], [4.832, 8.228, 9.367], [5.797, 2.002, 6.25], [9.561, 6.199, 13.83], [2.737, 7.598, 8.051], [9.898, 2.016, 5.742], [8.128, 3.108, 22.803], [9.602, 10.107, 24.188], [2.707, 9.289, 13.96], [9.603, 3.107, 24.188], [1.764, 8.357, 23.084], [9.508, 8.382, 20.766], [0.397, 4.855, 24.555], [2.877, 6.607, 22.8], [6.63, 4.828, 20.988], [5.598, 6.609, 22.606], [8.456, 1.358, 24.616], [3.205, 4.857, 24.614], [8.126, 6.61, 22.804], [1.716, 6.928, 18.822], [5.508, 3.163, 20.464], [8.104, 8.295, 19.277], [0.397, 8.358, 24.558], [1.566, 1.304, 20.993], [5.597, 10.107, 22.607], [5.833, 6.956, 17.272], [5.729, 2.217, 15.764], [0.373, 6.834, 20.394], [0.351, 3.106, 22.6], [5.646, 1.357, 24.563], [2.88, 3.107, 22.799], [8.457, 8.359, 24.616], [4.351, 3.106, 24.19], [6.842, 1.522, 20.885], [7.015, 1.358, 23.092], [3.204, 1.358, 24.613], [6.766, 8.346, 20.943], [4.177, 10.369, 18.621], [7.016, 4.858, 23.09], [4.265, 6.596, 18.559], [8.113, 1.407, 19.204], [5.386, 10.046, 20.505], [0.348, 10.106, 22.601], [5.402, 3.829, 11.996], [0.349, 6.608, 22.601], [8.458, 4.86, 24.615], [3.1, 8.48, 18.347], [7.013, 8.359, 23.093], [1.766, 4.856, 23.084], [4.302, 1.323, 20.823], [5.275, 3.526, 17.082], [2.907, 1.299, 19.407], [1.065, 4.87, 20.718], [4.348, 10.107, 24.191], [1.524, 8.415, 20.986], [4.258, 8.395, 20.267], [4.131, 4.818, 20.44], [5.343, 6.512, 20.495], [1.765, 1.358, 23.084], [9.602, 6.608, 24.187], [4.153, 2.832, 18.722], [5.646, 4.857, 24.56], [6.354, 5.156, 16.637], [4.349, 6.606, 24.19], [5.601, 3.106, 22.606], [0.229, 10.016, 20.479], [9.397, 9.986, 18.789], [9.227, 3.231, 19.251], [3.204, 8.357, 24.612], [6.512, 0.097, 14.468], [0.397, 1.358, 24.555], [7.356, 8.252, 17.19], [6.748, 6.642, 19.039], [4.529, 8.406, 16.803], [0.254, 2.924, 20.486], [2.876, 10.108, 22.8], [8.125, 10.108, 22.803], [5.645, 8.357, 24.565], [8.264, 1.266, 17.079], [3.19, 1.358, 12.509], [4.832, 10.081, 12.83], [1.313, 7.083, 14.876], [1.062, 0.727, 13.008], [3.669, 2.718, 10.732], [8.694, 4.752, 17.542], [0.97, 4.414, 14.23], [1.515, 2.755, 18.901], [7.612, 1.937, 14.358], [2.769, 7.825, 10.84], [2.673, 4.843, 18.66], [3.569, 4.541, 16.823], [6.648, 3.022, 18.644], [6.015, 10.381, 16.784], [0.32, 9.645, 14.777], [9.422, 6.631, 18.958], [1.627, 10.204, 18.915], [1.648, 1.93, 15.187], [0.126, 0.46, 16.836], [6.858, 10.154, 19.11]]}, "structure_after_r2SCAN": {"cell_angstrom": [10.5, 10.5, 30.0], "elements": "O O O Si O Si Si Si Si O O O Si O O Si O O Si O Si O O Si O Si O Si O Si O O O O O Si O O Si O Si O O O O O O Si O O O O O O O Si O Si Si Si Si O Si O O O O O Si O O O O Hf O Hf Hf O O O O O O O O O Hf Hf O O O Hf O Hf O O O O Hf O Hf O O O Hf O Hf Hf O O O O Hf Hf Hf O Hf Hf O Hf O O O Hf Hf Hf O O O Hf O Hf O O O O O O O O Hf O O O O O Ac O Ac Ac Ac O O Ce O Ce O O Ac O O O O Ac O", "tags": "101001111001011111000011000010001111110101010010000100011110101101010100221221221222211121211122222122112111212212211112111122121221112121111222111111111111111111111", "positions_angstrom": [[2.778, 5.272, 10.328], [8.64, 5.703, 7.664], [2.41, 9.784, 9.2], [5.654, 4.928, 6.854], [6.681, 10.021, 8.964], [6.059, 0.947, 9.249], [0.44, 3.246, 15.285], [2.83, 6.384, 11.578], [1.522, 4.815, 9.368], [6.353, 4.644, 8.3], [8.553, 8.902, 7.546], [9.746, 2.246, 14.608], [1.719, 0.686, 8.645], [1.46, 9.026, 16.445], [7.878, 4.236, 14.702], [1.343, 8.682, 14.856], [5.804, 6.116, 10.516], [8.246, 0.828, 12.449], [2.967, 1.622, 6.076], [2.766, 3.223, 5.765], [8.082, 9.222, 9.043], [2.188, 3.916, 8.134], [7.569, 7.81, 9.652], [8.443, 1.007, 10.874], [8.873, 7.211, 5.517], [7.969, 4.474, 8.511], [9.904, 9.843, 5.505], [2.728, 4.519, 6.718], [9.663, 2.098, 10.781], [0.227, 0.651, 6.046], [0.451, 7.987, 6.886], [4.494, 1.259, 5.582], [5.969, 8.506, 11.661], [8.979, 10.155, 10.054], [8.442, 4.462, 10.01], [3.241, 8.414, 9.333], [1.572, 1.564, 9.949], [8.96, 1.389, 20.42], [8.563, 2.838, 6.123], [9.04, 4.034, 12.38], [8.208, 5.837, 6.093], [7.245, 1.742, 10.045], [2.876, 1.287, 7.67], [6.981, 5.831, 12.837], [8.455, 3.114, 7.737], [5.592, 3.574, 5.989], [-0.049, 4.196, 16.496], [9.53, 8.482, 6.332], [0.432, 0.506, 7.661], [6.58, 5.996, 6.046], [1.726, 0.815, 5.384], [1.451, 6.198, 12.386], [4.114, 5.325, 6.98], [0.811, 6.047, 8.672], [7.326, 1.817, 5.708], [6.058, 7.714, 10.3], [4.834, 0.811, 10.268], [8.311, 5.095, 13.411], [0.664, 5.899, 13.793], [1.43, 6.865, 7.42], [5.643, 5.406, 11.975], [1.761, 5.754, 6.269], [9.536, 3.696, 10.898], [0.522, 4.158, 10.436], [8.563, 4.352, 5.437], [4.154, 6.077, 12.466], [5.712, 1.647, 7.821], [4.844, 8.252, 9.294], [5.797, 2.002, 6.25], [9.54, 6.13, 13.705], [2.737, 7.598, 8.051], [9.898, 2.016, 5.742], [7.52, 3.262, 22.53], [8.994, 10.261, 23.915], [2.465, 9.269, 13.847], [8.996, 3.261, 23.915], [1.157, 8.511, 22.812], [8.921, 8.545, 20.506], [-0.21, 5.009, 24.283], [2.27, 6.761, 22.527], [6.032, 4.955, 20.718], [4.991, 6.763, 22.334], [7.849, 1.513, 24.344], [2.598, 5.011, 24.342], [7.518, 6.764, 22.531], [1.156, 7.034, 18.575], [4.908, 3.292, 20.172], [7.508, 8.449, 19.023], [-0.211, 8.512, 24.286], [0.977, 1.457, 20.724], [4.99, 10.262, 22.334], [5.276, 7.046, 17.029], [5.301, 2.376, 15.476], [-0.204, 6.993, 20.12], [-0.256, 3.261, 22.327], [5.038, 1.511, 24.29], [2.272, 3.262, 22.527], [7.85, 8.514, 24.344], [3.744, 3.26, 23.917], [6.264, 1.641, 20.611], [6.407, 1.513, 22.819], [2.597, 1.512, 24.34], [6.194, 8.549, 20.679], [3.596, 10.478, 18.403], [6.409, 5.012, 22.817], [3.687, 6.704, 18.312], [7.553, 1.554, 18.948], [4.818, 10.203, 20.23], [-0.259, 10.26, 22.328], [5.464, 3.83, 11.938], [-0.258, 6.762, 22.328], [7.85, 5.014, 24.343], [2.576, 8.561, 18.158], [6.405, 8.513, 22.82], [1.159, 5.01, 22.812], [3.71, 1.494, 20.549], [4.768, 3.646, 16.787], [2.325, 1.449, 19.126], [0.43, 5.023, 20.426], [3.741, 10.261, 23.918], [0.94, 8.571, 20.712], [3.696, 8.512, 20.044], [3.541, 4.909, 20.127], [4.73, 6.604, 20.223], [1.158, 1.512, 22.811], [8.994, 6.762, 23.915], [3.559, 2.956, 18.373], [5.039, 5.011, 24.288], [5.876, 5.263, 16.385], [3.742, 6.76, 23.918], [4.993, 3.261, 22.333], [-0.373, 10.181, 20.222], [8.787, 10.186, 18.56], [8.672, 3.344, 18.924], [2.596, 8.511, 24.34], [6.229, 0.232, 14.256], [-0.211, 1.512, 24.283], [6.774, 8.364, 16.943], [6.165, 6.787, 18.81], [3.983, 8.508, 16.588], [-0.337, 3.081, 20.215], [2.269, 10.262, 22.528], [7.518, 10.262, 22.531], [5.037, 8.511, 24.293], [7.737, 1.409, 16.668], [2.968, 1.39, 12.552], [4.514, 9.984, 12.651], [1.187, 7.042, 14.805], [0.761, 0.835, 12.932], [3.592, 2.74, 10.814], [8.249, 4.96, 17.248], [0.964, 4.322, 14.119], [0.95, 2.92, 18.681], [7.403, 1.951, 14.392], [2.826, 7.836, 10.838], [2.043, 4.937, 18.25], [3.099, 4.74, 16.503], [6.065, 3.082, 18.364], [5.386, 10.509, 16.529], [0.009, 9.572, 14.46], [8.863, 6.846, 18.67], [1.04, 10.34, 18.676], [1.437, 2.01, 15.619], [-0.336, 0.348, 16.58], [6.266, 10.319, 18.803]]}, "run_times": ["melt and quench of 2 cells with the learned potential PET-MAD, 64 runs (165 atoms): 2,107 to 7,137 s each on 4 vCPUs (AMD EPYC, Intel Xeon).", "r²SCAN relaxation, 128 runs (165 atoms): 450 to 18,720 s each on 16 vCPUs (AMD EPYC, Intel Xeon).", "HSE06 single point, 4 runs (165 atoms): 809 to 3,202 s each on 16 vCPUs (AMD EPYC, Intel Xeon)."]}